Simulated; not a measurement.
{"formula": "ZnCr2O4", "space_group": "Fd-3m", "property": "lattice thermal conductivity", "of": {"temperature_K": 300}, "method": {"name": "the phonons' Boltzmann equation with three-phonon, four-phonon and isotope scattering but none by spins, and wave-like tunnelling between branches, on forces from r²SCAN+U", "program": "The DFT code, phono3py 4.13 and FourPhonon 1.3, with our own scripts for the force constants", "known_error": "In our test of r²SCAN near 300 K on 44 crystals that are bonded in three dimensions, it lay typically 13% above single crystals' measured values and 50% above polycrystals', and one in ten was off by a factor of 2. None of those was a metal or a magnet, or held hydrogen."}, "notes": ["The conductivity is a mean over directions, for the perfect lattice as it is at 0 K, whether or not that survives to this temperature.", "The force constants were fitted to the forces in 22 randomly displaced supercells, with Born charges found by perturbation theory with PBEsol+U, on the crystal as relaxed in that, with a U of 2.8 eV on Cr.", "The strongest bonds set the cubic forces' share, which says little of a loosely held atom.", "The carriers' medians are weighted by the heat that each mode carries, and that of the free path needn't be the product of the other two. These medians follow whichever modes still carry the heat, so more scattering can raise them.", "Branches are counted from the lowest at each wavevector.", "The phonons' mesh has 729 wavevectors, and a listed mode's share of the heat is that of all its equivalent wavevectors together. The modes nearest Γ also stand for the longer waves that the mesh misses, so their shares, and those of the lowest frequencies, depend on the mesh.", "Tunnelling between branches is in the conductivity, and is left out of the shares of the heat and of the medians.", "The grains' walls are taken to scatter every phonon.", "The crystal is taken as perfectly ordered, and any mixing of its elements on one kind of site, as in a solid solution, would usually lower the conductivity, and greatly if their masses differ widely.", "The heat capacity and the diffusivity too are the vibrations' alone.", "Wavevectors q are in the reciprocal axes of the conventional cell.", "The remaining notes are on the crystal's structure and ground state.", "In our tests on oxides, the gap in r²SCAN with a U missed measured ones by 0.5 eV on average, and was about as often too wide as too narrow.", "r²SCAN+U can choose the wrong magnetic order, or give one to a crystal that really has none."], "caution": "The crystal's structure or ground state is in some doubt; see the notes after the results.", "structure": {"origin_choice": 2, "cell": {"a": 8.33}, "sites": [["Zn", "8a", 0.125, 0.125, 0.125], ["Cr", "16d", 0.5, 0.5, 0.5], ["O", "32e", 0.2612, 0.2612, 0.2612]], "relaxed_in": "r²SCAN+U (U = 1 eV on Cr)", "starting_structure": "a calculated one from the Open Quantum Materials Database"}, "values": {"conductivity_W_per_m_K": 47, "isotopically_pure_conductivity_W_per_m_K": 48, "conductivity_in_100_nm_grains_W_per_m_K": 17, "frequency_below_which_heat_is_carried_in_100_nm_grains_cm-1": {"50%": 120, "90%": 276}, "percent_of_heat_by_the_lowest_three_branches_in_100_nm_grains": 60, "lattice_thermal_diffusivity_mm2_per_s": 16, "isochoric_heat_capacity_MJ_per_m3_K": 2.91, "heat_carriers": {"median_free_path_nm": 240, "median_speed_km_per_s": 3.7, "median_lifetime_ps": 53, "percent_of_heat_capacity_that_carries_half_the_heat": 0.83}, "frequency_below_which_heat_is_carried_cm-1": {"50%": 74, "90%": 233}, "percent_of_heat_by_frequency_cm-1": {"0 to 50": 19, "50 to 100": 46, "100 to 150": 18, "150 to 200": 2, "200 to 250": 8, "250 to 300": 4, "over 300": 3}, "percent_of_heat_by_branch": {"1": 28, "2": 35, "3": 20, "4": 1, "5": 0, "6": 0, "7 to 42": 16}, "modes_that_carry_the_most_heat": [{"branch": 3, "at": "q = (1/9, 1/9, 1/9)", "equivalent_wavevectors": 8, "frequency_cm-1": 59, "speed_km_per_s": 7.5, "lifetime_ps": 100, "percent_of_heat": 7.3}, {"branch": 1, "at": "q = (2/9, 0, 0)", "equivalent_wavevectors": 6, "frequency_cm-1": 35, "speed_km_per_s": 4.0, "lifetime_ps": 340, "percent_of_heat": 4.6}, {"branch": 2, "at": "q = (2/9, 0, 0)", "equivalent_wavevectors": 6, "frequency_cm-1": 35, "speed_km_per_s": 4.0, "lifetime_ps": 340, "percent_of_heat": 4.6}, {"branch": 2, "at": "q = (2/9, 2/9, 0)", "equivalent_wavevectors": 12, "frequency_cm-1": 50, "speed_km_per_s": 4.0, "lifetime_ps": 200, "percent_of_heat": 4.5}, {"branch": 2, "at": "q = (1/3, 1/9, 1/9)", "equivalent_wavevectors": 24, "frequency_cm-1": 56, "speed_km_per_s": 3.7, "lifetime_ps": 120, "percent_of_heat": 4.4}, {"branch": 2, "at": "q = (1/9, 1/9, 1/9)", "equivalent_wavevectors": 8, "frequency_cm-1": 27, "speed_km_per_s": 3.5, "lifetime_ps": 280, "percent_of_heat": 4.2}, {"branch": 1, "at": "q = (1/9, 1/9, 1/9)", "equivalent_wavevectors": 8, "frequency_cm-1": 27, "speed_km_per_s": 3.5, "lifetime_ps": 280, "percent_of_heat": 4.2}, {"branch": 1, "at": "q = (1/3, 1/9, 1/9)", "equivalent_wavevectors": 24, "frequency_cm-1": 55, "speed_km_per_s": 4.0, "lifetime_ps": 79, "percent_of_heat": 3.2}], "heat_capacity_weighted_anharmonic_linewidth_percent_of_frequency": 0.53, "cubic_forces_at_classical_thermal_displacements_percent_of_harmonic": 15, "four_phonon_percent_of_heat_carrying_phonons_scattering": 6, "tunnelling_percent_of_conductivity": 1}, "ground_state": {"method": "r²SCAN+U", "program": "dft", "energy_above_hull_meV_per_atom": 0, "magnetic_order": "antiferromagnetic"}, "notes_on_the_results": {"notes": ["The forces are those of the antiferromagnetic state that was calculated, at 0 K. Its spins then have less symmetry than the crystal, so the fit averages the force constants over their domains, and misses the harmonic forces by 5.0%. Heat that the spins carry is left out, and so is their scattering of phonons. That scattering would lower the lattice's part, above all where the spins are disordered. In our test at 300 K, MnF₂, MnO and MnTe, and NiO and Fe₂O₃ with a U, came out at 0.7 to 1.4 times their measured conductivities, but Cr₂O₃ at 3.4 times.", "The conductivity would be 6% higher without four-phonon scattering, and unchanged in the relaxation-time approximation.", "Our own correction for the longest sound waves, which phono3py's mesh samples poorly, gives 14% of the conductivity.", "By the fitted force constants, the lowest optical mode at Γ is 183 cm⁻¹, with 95% of its kinetic energy on Zn; and the lowest mode of the waves that double the cell, at L, is 103 cm⁻¹, moving the atoms mostly across the wavevector, with 46% of its kinetic energy on Cr, 27% on Zn and 26% on O. A mode can be low because its atoms are heavy, so these shares needn't show which atom is held most loosely.", "A separate calculation of its harmonic spectrum, by frozen waves, found no imaginary mode at its own wavevectors.", "The remaining notes are on the crystal's structure and ground state.", "The crystal's relaxation began in space group I4_1/amd with 14 atoms in the primitive cell, and ended within 0.03 Å of the higher symmetry of space group Fd-3m.", "Learned potentials relaxed some other structures of this formula and put them higher, and DFT didn't calculate them, so one may still be lower.", "In its magnetic order, a distortion strains the crystal by up to 0.2% and shifts atoms by up to 0.01 Å, which is averaged out in the structure that is given."]}, "run_times": {"this_property": ["Drawing of randomly displaced supercells: 1 s on 4 vCPUs (Intel Xeon).", "r²SCAN+U single point, 26 runs (spin-polarised): from 12 s (112 atoms, 2 k-points) to 2.6 min (140 atoms, 2×2×2 k-mesh) on 16 vCPUs, summing to 20 min.", "PBEsol+U single point, 2 runs (28 atoms, spin-polarised): 23 s (32 k-points) and 47 s (150 k-points) on 4 vCPUs (Intel Xeon).", "PBEsol+U relaxation (28 atoms, 32 k-points, spin-polarised, 6 steps): 16 s on 16 vCPUs (Intel Xeon).", "PBEsol+U single point with band energies, 3 runs (28 atoms, 150 k-points, spin-polarised): from 34 s (bands at 19 k-points) to 39 s (bands at 34 k-points) on 16 vCPUs (Intel Xeon), summing to 1.9 min.", "PBEsol+U DFPT permittivity and Born charges with their ground state (28 atoms, 64 k-points, further k-points of its own for the field's response, spin-polarised): 1.8 min on 16 vCPUs (Intel Xeon).", "phono3py and FourPhonon, phonon Boltzmann transport with three-phonon scattering and randomly sampled four-phonon processes, after a fit of force constants to given forces (14 atoms, 729 three-phonon q-points): 86 s on 16 vCPUs (Intel Xeon).", "Together these used 7.0 vCPU-hours."]}}